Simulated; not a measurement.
{"formula": "La6FeTe2", "space_group": "P-62m", "property": "electric field gradients and quadrupole couplings", "method": {"name": "r²SCAN+rVV10", "program": "dft", "known_error": "In our tests on 74 crystals, none a known magnet or with a U, 83 quadrupole couplings lay typically 10% from the measured ones, but small ones can be far off, and in four salts with nearly degenerate d orbitals Fe's Mössbauer splittings were mostly 1.6 to 3 times too large."}, "notes": ["The gradients are for atoms at rest. Vzz is the tensor's principal value of largest size. A coupling is the size of eQVzz/h, for the isotope's tabulated quadrupole moment Q (Stone, IAEA, INDC(NDS)-0833, 2021). A site's number counts its element's sites in the structure's order.", "Spin–orbit coupling is left out, which can move the gradients at and beside Te. In our tests it moved some heavy elements' by next to nothing, and Bi's in Bi₂Se₃ by over half.", "The remaining notes are on the crystal's structure and ground state.", "r²SCAN+rVV10 can give a metal moments that are too large, or that the real one lacks, and can choose the wrong order.", "r²SCAN puts the magnetic metals Cr, Fe and Co too low in energy beside many of their compounds, so this crystal's energy above the hull may be too high."], "caution": "Some of these results are doubtful; see the notes after them.", "values": {"sites": {"La1": {"Vzz_1e21_V_per_m2": 6.4, "asymmetry": 0.29, "Vzz_axis": "at right angles to c (towards a neighbouring Fe)", "isotope": "139La", "quadrupole_coupling_size_MHz": 31.9, "highest_NQR_line_MHz": 6.77}, "La2": {"Vzz_1e21_V_per_m2": -3.14, "asymmetry": 0.89, "Vzz_axis": "at right angles to c", "isotope": "139La", "quadrupole_coupling_size_MHz": 15.7, "highest_NQR_line_MHz": 3.07}, "Fe": {"Vzz_1e21_V_per_m2": 1.67, "asymmetry": 0.76}, "Te": {"Vzz_1e21_V_per_m2": -6.22, "asymmetry": 0.02}}}, "structure": {"cell": {"a": 8.794, "c": 4.137}, "sites": [["La", "3f", 0.417, 0, 0], ["La", "3g", 0.7613, 0, 0.5], ["Fe", "1a", 0, 0, 0], ["Te", "2d", "1/3", "2/3", 0.5]], "relaxed_in": "r²SCAN+rVV10", "starting_structure": "a calculated one from the Alexandria database"}, "ground_state": {"method": "r²SCAN+rVV10", "program": "dft", "energy_above_hull_meV_per_atom": 75, "magnetic_order": "antiferromagnetic"}, "notes_on_the_results": {"notes": ["At Fe and Te, a coarser mesh of k-points may change the gradient by up to a quarter, or by 0.04 × 10²¹ V/m² where it is small.", "The gradients are those of the magnetic state, whose order, uneven filling of the orbitals or slight distortion can give a site a gradient or an asymmetry that the structure's symmetry forbids. Where it makes a site's atoms differ, the largest is given. Vzz runs from +5.45 to +6.40 at La1 and from −3.14 to +2.09 at La2. An NQR line leaves out the hyperfine field of that order, which would split it.", "Where the asymmetry is near 1, Vzz's sign and axis say little.", "The remaining notes are on the crystal's structure and ground state.", "A non-collinear magnetic order, of which none was calculated, is likely to be lower.", "In its magnetic order, a distortion strains the crystal by up to 0.4%, which is averaged out in the structure that is given."]}, "run_times": {"this_property": ["r²SCAN+rVV10 single point with electric field gradients, 2 runs (18 atoms, spin-polarised): 4.8 min (180 k-points) and 7.8 min (330 k-points) on 16 vCPUs (AMD EPYC)."]}}